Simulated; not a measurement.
{"formula": "Nb2CoRh5", "space_group": "Amm2", "property": "magnetic moments under pressure", "method": {"name": "r²SCAN, from cells of slightly less and more volume with the shape and atoms relaxed, at 0 K", "program": "dft", "known_error": "In our tests of r²SCAN on three strongly magnetic metals, the net moment's fall with pressure was within 12% of the measured one in two of them, but three times too small in YFe₂, and in 29 crystals whose d ln m/d ln V was 1 or more, another meta-GGA found no magnetic order in half, and typically differed by a factor of two in the rest."}, "notes": ["The remaining notes are on the crystal's structure and ground state.", "r²SCAN puts the magnetic metals Cr, Fe and Co too low in energy beside many of their compounds, so one that has been made can seem unstable, most of all where that element is among its competing phases.", "r²SCAN can give a metal moments that are too large, or that the real one lacks, and can choose the wrong order."], "structure": {"cell": {"a": 4.383, "b": 5.485, "c": 9.442}, "sites": [["Nb", "2a", 0, 0, 0], ["Nb", "2b", 0.5, 0, 0.3327], ["Co", "2a", 0, 0, 0.5007], ["Rh", "2b", 0.5, 0, 0.8279], ["Rh", "4d", 0, 0.245, 0.7492], ["Rh", "4e", 0.5, 0.2431, 0.5793]], "relaxed_in": "r²SCAN", "starting_structure": "a calculated one from the Open Quantum Materials Database"}, "values": {"log_moment_slope_with_log_volume": 1.46, "hydrostatic_bulk_modulus_GPa": 254}, "ground_state": {"method": "r²SCAN", "program": "dft", "energy_above_hull_meV_per_atom": 11, "magnetic_order": "antiferromagnetic"}, "notes_on_the_results": {"notes": ["With 2% less and more volume (steps of 0.02 in ln V), and the shape and atoms relaxed, in the same magnetic order, the pressure changes by +5.32 and −4.84 GPa, which is a bulk modulus of 254 GPa. Each 1% of volume changes a by 0.31%, b by 0.36% and c by 0.33%.", "The integral of the spin density's size, which is 0.32 μB per atom, changes by −2.98% when squeezed and by +2.85% when stretched, so d ln m/d ln V is 1.46."]}, "run_times": {"this_property": ["r²SCAN relaxation in a fixed cell, 6 runs (16 atoms, 392 k-points, spin-polarised): from 60 s to 2.7 min (both of those: 3 steps) on 16 vCPUs, summing to 10 min."]}}